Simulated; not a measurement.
{"formula": "CaAl2SiO6", "space_group": "Cc", "property": "point defect", "of": {"defect": "Li on Ca's site"}, "method": {"name": "HSE06 supercell at one k-point, with the atoms held where r²SCAN left them after a search in PBEsol, and corrected for its size", "program": "VASP 6.6.1, with our DFT code for the band gap and the permittivities, and pydefect 0.10.1 for the correction", "known_error": "Only two deep acceptors' levels were checked, which were 0.06 and 0.13 eV deeper than measured; it binds localised holes less deeply than our study in r²SCAN, by up to 2 eV in the widest gaps."}, "notes": ["Charges from +3 to −1 were calculated, in a supercell of 80 atoms whose images lie 9.6 Å apart. There, at one mean-value k-point, away from Γ, VASP relaxed 15 defect structures with PBEsol, and then, with r²SCAN, the best at each charge that the defect held. A relaxation stops, often at its first step in the second functional, once it is predicted to gain under 4 meV more in the first or 8 meV in the second, and that gain is counted. One that runs out of steps may have up to 50 meV left. The size correction (after Kumagai and Oba) uses a static permittivity of 8.5 to 9.5 by axis.", "This Li has no valence electron left to give once the defect's charge is −1, so at +1 the further holes are on the host's atoms. Only the nearest neighbours are listed, so longer bonds may be left out.", "The remaining notes are on the crystal's structure and ground state.", "The gap in r²SCAN is typically 20 to 30% too narrow, by our tests."], "caution": "Some of these results are doubtful; see the notes after them.", "values": {"host_band_gap_eV": 6.64, "stable_charges": [1, 0, -1], "further_charges_may_be_stable": true, "transition_levels": [{"charges": "+1/0", "above_valence_band_eV": 0.75, "below_conduction_band_eV": 5.89}, {"charges": "0/-1", "above_valence_band_eV": 1.2, "below_conduction_band_eV": 5.44}]}, "structure": {"cell": {"a": 9.631, "b": 8.631, "c": 5.268, "beta": 105.91}, "sites": [["Ca", "4a", 0, 0.1866, 0], ["Al", "4a", 0.0081, 0.4107, 0.5208], ["Al", "4a", 0.2972, 0.402, 0.9695], ["Si", "4a", 0.2223, 0.0963, 0.5418], ["O", "4a", 0.1065, 0.4266, 0.8833], ["O", "4a", 0.1402, 0.2576, 0.4626], ["O", "4a", 0.1626, 0.0111, 0.7714], ["O", "4a", 0.3737, 0.4742, 0.7329], ["O", "4a", 0.3719, 0.2226, 0.0802], ["O", "4a", 0.3973, 0.0898, 0.634]], "relaxed_in": "r²SCAN", "starting_structure": "a calculated one from the Materials Project"}, "ground_state": {"method": "r²SCAN", "program": "our DFT code", "energy_above_hull_meV_per_atom": 56, "magnetic_order": "none"}, "notes_on_the_results": {"notes": ["VASP then ran HSE06 on three of the defect's structures and on the perfect cell, with the atoms held. Those are the states that were stable in r²SCAN or might become so, and the hybrid hasn't tested any other charge. The valence-band top is the perfect cell's highest level, moved by r²SCAN's step from its k-point to the true top, and the gap of 6.6 eV is HSE06's by our DFT code.", "As the Fermi level rises through the gap, the defect's charge goes from +1 to 0, then −1. (+1/0) lies 0.75 eV above the valence-band top and 5.89 eV below the conduction-band bottom. (0/−1) lies 1.20 eV above the valence-band top and 5.44 eV below the conduction-band bottom.", "Counting from the valence-band top, the study from r²SCAN's energies, in the same gap, has (0/−1) at 2.00 eV. That study's energy at a charge of 0 isn't plain r²SCAN's, whose self-interaction tends to spread a carrier. The trapped hole's energy is taken from its orbital, as calculated in the same structure without that carrier.", "At a charge of −1, it has 5 O at 2.11 to 2.60 Å, where Ca had 8 O at 2.35 to 2.69 Å (of which 3 O are now 2.81 to 3.04 Å away), and lies 0.4 Å off the site. At a charge of 0, with one unpaired electron and 78% of the atoms' spin on one O, it has 5 O at 1.97 to 2.54 Å, where Ca had 8 O at 2.35 to 2.69 Å (of which 3 O are now 2.87 to 3.16 Å away), and lies 0.6 Å off the site. At a charge of +1, it has 6 O at 2.03 to 2.64 Å, where Ca had 8 O at 2.35 to 2.69 Å (of which 2 O are now 2.70 to 3.06 Å away), and lies 0.5 Å off the site, and one O atom has moved 1.1 Å off its site, and two O have formed a bond of 1.54 Å.", "At a charge of +1, HSE06 leaves a force of 0.8 eV/Å, net of any in the perfect cell, on an atom, so that state might gain up to some tenths of an eV by relaxing. With self-interaction taken out, the study in r²SCAN traps a hole 2.00 eV from the valence-band top, at a charge of 0. Methods can differ by half an eV or more on such a carrier, even on one structure.", "No starting structure put a second hole into the first one's distortion, so a state with two may lie lower than any here, which would deepen its level or add one.", "In the study in r²SCAN, the last hole at a charge of +1 is bound hardly more deeply, if at all, than one that traps itself in the perfect crystal, which gains 1.09 eV with its self-interaction avoided. So it may belong or pass to the host, and that charge may not be stable. HSE06 often makes so wide a gap too narrow, by a few tenths of an eV or, in the widest, by over 2 eV, so levels may lie further from one edge or both than is given, and one just inside the true gap may be missed.", "The remaining notes are on the crystal's structure and ground state.", "Another structure of this formula, one from the Materials Project in space group C2, lies 36 meV per atom below the crystal."]}, "run_times": {"this_property": ["Our DFT code, r²SCAN single point (20 atoms, 45 k-points): 17 s on 4 vCPUs (Intel Xeon).", "Our DFT code, HSE06 single point with band energies (20 atoms, 30 k-points, bands at 1 k-point): 30 s on 16 vCPUs (AMD EPYC).", "Our DFT code, r²SCAN single point with band energies (20 atoms, 90 k-points, bands at 4 k-points): 17 s on 4 vCPUs (Intel Xeon).", "Our DFT code, r²SCAN DFPT Γ-point phonons, permittivity and Born charges with their ground state (20 atoms, 45 k-points, further k-points of its own for the field's response): 30 s on 16 vCPUs (AMD EPYC).", "pydefect, finite-size charge corrections, 25 runs: 1 to 4 s each on 4 vCPUs, summing to 54 s.", "Its runs, timed or not, include those on the perfect crystal, and the semilocal search for the defect's structures."]}}